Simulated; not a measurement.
{"formula": "Mn3RhPd12", "space_group": "P4/mmm", "property": "plasma frequency and Fermi velocity", "method": {"name": "r²SCAN", "program": "The DFT code and BoltzTraP2 26.3.1", "known_error": "In our tests on 28 metals, its plasma frequencies missed the measured ones by 13% in the median and were mostly too high, most of all in the magnets Fe and FeSn, at 1.7 and 2.6 times the measured."}, "notes": ["BoltzTraP2 interpolated the bands from 10584 irreducible k-points. The sums over the Fermi surface are at 300 K, without spin–orbit coupling. The plasma frequency is Drude's, unscreened. All electrons are taken to have one mean free path λ, which isn't calculated. Correlations that make electrons heavier are left out.", "These are the figures of the magnetic order that is given, and can change much with that order.", "The remaining notes are on the crystal's structure and ground state.", "r²SCAN can give a metal moments that are too large, or that the real one lacks, and can choose the wrong order."], "caution": "The crystal's structure or ground state is in some doubt; see the notes after the results.", "structure": {"cell": {"a": 3.895, "c": 15.647}, "sites": [["Mn", "1a", 0, 0, 0], ["Mn", "2g", 0, 0, 0.2487], ["Rh", "1b", 0, 0, 0.5], ["Pd", "1c", 0.5, 0.5, 0], ["Pd", "1d", 0.5, 0.5, 0.5], ["Pd", "2h", 0.5, 0.5, 0.2503], ["Pd", "4i", 0, 0.5, 0.125], ["Pd", "4i", 0, 0.5, 0.3754]], "relaxed_in": "r²SCAN", "starting_structure": "a calculated one from the Alexandria database"}, "values": {"plasma_frequency_eV": 5.25, "rms_fermi_velocity_1e5_m_per_s": 4.43, "resistivity_times_mean_free_path_1e-16_ohm_m2": 10.5, "lowest_plasma_frequency_eV": 4.78, "highest_plasma_frequency_eV": 5.47, "resistivity_times_mean_free_path_along_best_axis_1e-16_ohm_m2": 9.16, "resistivity_times_mean_free_path_along_worst_axis_1e-16_ohm_m2": 14.6, "spin_polarisation_of_current_percent": 45}, "ground_state": {"method": "r²SCAN", "program": "dft", "energy_above_hull_meV_per_atom": 29, "magnetic_order": "ferromagnetic"}, "notes_on_the_results": {"notes": ["The plasma frequency is 5.47 eV in the ab plane and 4.78 along c, with a root mean square of 5.25.", "The resistivity times λ is 9.16 × 10⁻¹⁶ Ω m² in the ab plane and 14.6 along c, with a harmonic mean of 10.5.", "The mean plasma frequency is 4.47 eV for the majority spin and 2.75 eV for the minority spin, which add in squares. In these sums the two spins have 0.17 and 0.63 states per eV and atom, with root-mean-square velocities of 8.21 and 2.62 × 10⁵ m/s. With one relaxation time, the current's spin polarisation is 45%, in favour of the majority spin.", "The remaining notes are on the crystal's structure and ground state.", "The ground state leaves out spin–orbit coupling, which is strong on Rh, and can change or remove the moments, and with them the order and any gap."]}, "run_times": {"this_property": ["r²SCAN single point with band energies, 83 runs (16 atoms, 1,152 k-points, spin-polarised): from 45 s (bands at 160 k-points) to 3.5 min (bands at 244 k-points) on 16 vCPUs, summing to 2.8 h.", "BoltzTraP2, band interpolation and Boltzmann transport, 5 runs (16 atoms, 28 bands): from 17 s (44 irreducible k-points) to 44 s (1,467 irreducible k-points) on 4 vCPUs (AMD EPYC), summing to 2.4 min.", "BoltzTraP2, band interpolation and Boltzmann transport, 2 runs (16 atoms, 28 bands): 97 s (3,900 irreducible k-points) and 11 min (10,584 irreducible k-points) on 32 vCPUs.", "Together these used 51 vCPU-hours."]}}